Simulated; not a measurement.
{"formula": "Sr2Au2Bi3", "space_group": "C2/m", "property": "plasma frequency and Fermi velocity", "method": {"name": "r²SCAN+rVV10", "program": "The DFT code and BoltzTraP2 26.3.1", "known_error": "In our tests on 28 metals, its plasma frequencies missed the measured ones by 13% in the median and were mostly too high, most of all in the magnets Fe and FeSn, at 1.7 and 2.6 times the measured."}, "notes": ["BoltzTraP2 interpolated the bands from 2046 irreducible k-points. The sums over the Fermi surface are at 300 K, without spin–orbit coupling. The plasma frequency is Drude's, unscreened. All electrons are taken to have one mean free path λ, which isn't calculated. Correlations that make electrons heavier are left out."], "values": {"plasma_frequency_eV": 3.49, "rms_fermi_velocity_1e5_m_per_s": 6.76, "resistivity_times_mean_free_path_1e-16_ohm_m2": 28.8, "lowest_plasma_frequency_eV": 2.41, "highest_plasma_frequency_eV": 4.39, "resistivity_times_mean_free_path_along_best_axis_1e-16_ohm_m2": 19.8, "resistivity_times_mean_free_path_along_worst_axis_1e-16_ohm_m2": 51.3}, "structure": {"cell": {"a": 11.623, "b": 4.601, "c": 8.009, "beta": 110.5}, "sites": [["Sr", "4i", 0.3595, 0, 0.2046], ["Au", "4i", 0.335, 0, 0.7781], ["Bi", "2a", 0, 0, 0], ["Bi", "4i", 0.1154, 0, 0.4475]], "relaxed_in": "r²SCAN+rVV10", "starting_structure": "a calculated one from the Alexandria database"}, "ground_state": {"method": "r²SCAN+rVV10", "program": "dft", "energy_above_hull_meV_per_atom": 106, "magnetic_order": "none"}, "notes_on_the_results": {"notes": ["The plasma frequency is 4.39 eV at 17° from the normal to the ab plane, 3.38 along b and 2.41 at 17° from a, with a root mean square of 3.49. On their own k-mesh, these sums have 0.29 states per eV and atom at the Fermi level.", "The resistivity times λ is 19.8 × 10⁻¹⁶ Ω m² at 14° from the normal to the ab plane, 29.3 along b and 51.3 at 14° from a, with a harmonic mean of 28.8."]}, "run_times": {"this_property": ["r²SCAN+rVV10 single point with band energies, 8 runs (7 atoms, 240 k-points): from 11 s (bands at 113 k-points) to 23 s (bands at 320 k-points) on 16 vCPUs (AMD EPYC), summing to 2.4 min.", "BoltzTraP2, band interpolation and Boltzmann transport, 4 runs (7 atoms, 4 bands): from 4 s (113 irreducible k-points) to 28 s (2,046 irreducible k-points) on 4 vCPUs (AMD EPYC), summing to 44 s.", "Together these used 41 vCPU-minutes."]}}